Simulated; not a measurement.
{"formula": "Ga2Al", "space_group": "P4/mmm", "property": "Bader charges", "method": {"name": "r²SCAN, with Bader's analysis of the density", "program": "our DFT code", "known_error": "In our tests on over 100 crystals, our DFT code's and VASP's mean charges of an element differed by 0.01 e in the median, and by about 0.3 e at most, in perchlorates, where our DFT code's match a calculation with all the electrons."}, "notes": ["A Bader charge is not an oxidation state: in a salt it's usually smaller, and in an alloy it also counts how the atoms share the space.", "Our own script averages the atoms' charges, and gives any maximum of the density on a bond between two like atoms of a non-metal or metalloid to those atoms.", "Electrons between the atoms, as in an electride, count as an atom's unless the density has a maximum there."], "structure": {"cell": {"a": 2.943, "c": 6.162}, "sites": [["Ga", "2g", 0, 0, 0.2945], ["Al", "1c", 0.5, 0.5, 0]], "relaxed_in": "r²SCAN", "starting_structure": "a calculated one, made by putting other elements into a structure from the Materials Project or the Crystallography Open Database and relaxing it with the learned potential PET-OMat"}, "values": {"mean_charges_e": {"Ga": -0.42, "Al": 0.85}, "mean_basin_volumes_Å3": {"Ga": 20.6, "Al": 12.2}}, "ground_state": {"method": "r²SCAN", "program": "our DFT code", "energy_above_hull_meV_per_atom": 71, "magnetic_order": "none"}, "run_times": {"this_property": ["Our DFT code, r²SCAN single point with Bader charges (3 atoms, 3,872 k-points): 11 s on 4 vCPUs (AMD EPYC)."]}}